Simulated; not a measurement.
{"formula": "CsRb3K4Br8", "space_group": "R-3m", "property": "relaxed structure and formation energy", "method": {"name": "r²SCAN+rVV10", "program": "dft"}, "notes": ["A learned potential took the relaxation's first steps, and DFT finished it. No distortion of lower symmetry was looked for, except any that an order of spins or orbitals brings, so the crystal may be unstable against one.", "The hull is built from a list of measured and predicted phases of these elements, in the same method. Most of those were relaxed by a learned potential and then loosely by DFT, which in a few left the potential's cell as it was.", "A label such as K1 counts that element's sites, in the structure's order.", "The formation energy is relative to bcc Cs, bcc Rb, bcc K and solid Br₂.", "Our list of phases has no other structure of this formula, so none was compared.", "The gap of a halide in r²SCAN+rVV10 is typically 25 to 35% too narrow, by our tests."], "caution": "Some of these results are doubtful; see the notes after them.", "values": {"formation_energy_eV_per_atom": -1.978, "energy_above_hull_meV_per_atom": 14, "cohesive_energy_eV_per_atom": 3.15, "band_gap_eV": 4.89, "density_g_per_cm3": 3.21, "volume_Å3_per_atom": 38.33, "magnetic_order": "none", "dimensions_of_bonding": 3, "is_polar": false, "nearest_neighbours_Å": {"K–Br": 3.24, "Rb–Br": 3.43, "Cs–Br": 3.5}, "neighbours": {"Cs": "6 Br at 3.50 Å [CsBr₆ octahedron]", "Rb": "6 Br at 3.43 Å [RbBr₆ octahedron, angles 85 to 95°]", "K1": "6 Br at 3.24 Å [KBr₆ octahedron]", "K2": "6 Br at 3.32 Å [KBr₆ octahedron, angles 86 to 94°]", "Br1": "3 K at 3.32 Å and 3 Rb at 3.43 Å", "Br2": "3 K (1 at 3.24 and 2 at 3.32 Å), 2 Rb at 3.43 Å and 1 Cs at 3.50 Å"}, "lowest_mixture_of_other_formulas": [{"formula": "KBr", "space_group": "Fm-3m", "share_of_atoms": 0.5, "formation_energy_eV_per_atom": -1.979, "structure_is_from": "the Materials Project"}, {"formula": "RbBr", "space_group": "Pm-3m", "share_of_atoms": 0.375, "formation_energy_eV_per_atom": -1.985, "structure_is_from": "the Materials Project"}, {"formula": "CsBr", "space_group": "Pm-3m", "share_of_atoms": 0.125, "formation_energy_eV_per_atom": -2.06, "structure_is_from": "the Materials Project"}], "energy_above_that_mixture_meV_per_atom": 14}, "structure": {"cell": {"a": 9.514, "c": 23.474}, "sites": [["Cs", "3a", 0, 0, 0], ["Rb", "9e", 0.5, 0, 0], ["K", "3b", 0, 0, 0.5], ["K", "9d", 0.5, 0, 0.5], ["Br", "6c", 0, 0, 0.2458], ["Br", "18h", 0.1631, 0.8369, 0.5772]], "relaxed_in": "r²SCAN+rVV10", "before_relaxation": {"source": "a calculated one from the Alexandria database", "space_group": "R-3m", "cell": {"a": 9.746, "c": 23.92}, "sites": [["Cs", "3a", 0, 0, 0], ["Rb", "9e", 0.5, 0, 0], ["K", "3b", 0, 0, 0.5], ["K", "9d", 0.5, 0, 0.5], ["Br", "6c", 0, 0, 0.2463], ["Br", "18h", 0.1636, 0.8364, 0.5778]]}}, "notes_on_the_results": {"notes": ["The RbBr in the mixture lies 3 meV per atom below its usual form, which is in space group Fm-3m (COD 9009737).", "No moments survive from a start with parallel spins.", "Whether the band gap is direct is left open, since the calculated cell is nearly 4 copies of a smaller one, whose bands it folds together."], "on_the_method": {"known_error": "On compounds with a large volume per atom in our tests, it missed measured formation enthalpies by 0.06 eV per atom and volumes by 1.7% on average. Its competing phases and elements may have used any of our builds. Put on one zero, their energies agreed within 0.13 meV per atom in nine of ten, but about one magnetic run in fifty ended in another state."}}, "run_times": {"relaxation_and_ground_state": ["The learned potential PET-MAD, first guess at the structure, which DFT may not use (16 atoms): 10 s on 4 vCPUs (AMD EPYC).", "r²SCAN+rVV10 single point (16 atoms, 16 k-points, spin-polarised): 11 s on 4 vCPUs (AMD EPYC).", "r²SCAN+rVV10 relaxation, 2 runs (16 atoms): 6 s (16 k-points, 5 steps) and 9 s (4×4×4 k-mesh, 2 steps) on 16 vCPUs (AMD EPYC).", "r²SCAN+rVV10 single point with band energies (16 atoms, 16 k-points, bands at 26 k-points): 14 s on 16 vCPUs (Intel Xeon).", "r²SCAN+rVV10 single point with band energies (16 atoms, 16 k-points, bands at 3 k-points): 7 s on 4 vCPUs (AMD EPYC).", "Together these used 9.6 vCPU-minutes."]}}